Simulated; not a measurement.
{"formula": "TaBS", "space_group": "R-3m", "property": "optical response and colour of a metal", "method": {"name": "r²SCAN+rVV10", "program": "dft", "known_error": "In our tests on 21 metals, its reflectance near 633 nm missed the measured one by 4 percentage points in the median, but by 19 to 28 in copper, TiN and AuAl₂, and in an earlier test by 38 in VN."}, "notes": ["The spectrum is that of independent particles, without local fields or spin–orbit coupling. The free electrons' damping isn't calculated, but taken as 0.1 eV. The transitions between bands are smeared by 0.1 eV, and their lifetimes, which would smooth peaks and dips, are left out.", "A reflectance is a flat surface's at normal incidence, and the colour is that of its mirror reflection in daylight. They and ε are means over polarisations. The film is free-standing and has that mean ε, and the sunlight is AM1.5G. The sphere is far smaller than the wavelength, and a value for a range is a mean over photon energy. The dip is the lowest clear local minimum from 390 to 750 nm, and its place is only rough.", "Local fields would change ε most for light polarised perpendicular to its layers.", "The lowest plasmon is taken as the first energy at which ε₁ rises through zero with an ε₂ under 2, or under 5 if that zero is sharp. The strongest peak of energy loss can lie far higher. Over 8 eV ε₁ often grazes zero, so the plasmon can be many eV wide, and another zero could have counted. Its energy hasn't been tested against measurement."], "caution": "The crystal's structure or ground state is in some doubt; see the notes after the results.", "values": {"unscreened_plasma_energy_of_free_electrons_eV": 2.96, "least_unscreened_plasma_energy_over_polarisations_eV": 0.32, "polarisation_of_plasmon_and_onset": "across c", "lowest_plasmon_eV": 23.03, "interband_onset_eV": null, "reflectance_percent": {"450 nm": 40, "550 nm": 41, "633 nm": 41, "650 nm": 41}, "permittivity_at_633_nm": {"ε1": 9.0, "ε2": 9.2}, "dip_in_reflectance": {"wavelength_nm": 500, "reflectance_percent": 35}, "interband_ε2": {"0.5 eV": 26, "0.75 eV": 27, "1 eV": 21, "1.25 eV": 14, "1.5 eV": 7.1, "2 eV": 8.8, "3 eV": 12, "5 eV": 11}, "colour_CIELAB": {"L*": 69, "a*": 3, "b*": 1, "C*": 3}, "sunlight_absorbed_by_an_opaque_piece_percent": 55, "daylight_through_a_10_nm_film_percent": 39, "width_of_hyperbolic_range_eV": 0.01, "absorption_of_a_small_sphere_in_water_um2_per_um3": {"400 to 700 nm": 12, "700 to 1350 nm": 6.4}, "mean_interband_ε2_from_800_to_2500_nm": 19}, "structure": {"cell": {"a": 3.196, "c": 28.48}, "sites": [["Ta", "6c", 0, 0, 0.0551], ["B", "6c", 0, 0, 0.3337], ["S", "6c", 0, 0, 0.2211]], "relaxed_in": "r²SCAN+rVV10", "starting_structure": "a calculated one from the Open Quantum Materials Database"}, "ground_state": {"method": "r²SCAN+rVV10", "program": "dft", "energy_above_hull_meV_per_atom": 17, "magnetic_order": "none"}, "notes_on_the_results": {"notes": ["The free electrons' plasma energy is 2.96 eV (3.6 across c and 0.3 along c). The plasmon is given for light polarised across c, where the crystal conducts best. That polarisation's ε₁ first rises through zero at 1.59 eV, but with an ε₂ of 9.1 that is too damped to count as a plasmon. The lowest zero that is sharp, or has little loss, is the plasmon at 23.03 eV.", "Up to 8 eV, the mean ε₂ of the transitions between bands has local peaks of 27 at 0.7 eV, 13 at 2.8 eV and 15 at 5.5 eV. For light polarised across c, the ε₂ of the transitions between bands is already over 1 at 0.3 eV, the lowest energy that is looked at, so no onset is given. A clear window, in which it stays under 1 just above the plasmon, is looked for only where the plasmon lies under 5 eV.", "Between 0.5 and 5 eV, a small sphere of it in water absorbs with its most prominent peak at 2.33 eV, where its cross-section for each volume is 14 μm² per μm³ and ε is 2.3 + 8.6i for the polarisation that absorbs most. By 5 eV that cross-section has risen further, to 30. The sphere's plasmon needs ε₁ near −3.5 and a small ε₂.", "From 5.61 eV to 6.98 eV, ε₁ is negative for one polarisation and positive for another, and that is the widest of several such stretches. But to count as hyperbolic it has to be larger in size than ε₂ in both, and no such range is 0.05 eV wide. Within that stretch it comes nearest at 6.69 eV, where ε is −1.3 + 6.8i across c and 1.4 + 6.9i along c.", "The remaining notes are on the crystal's structure and ground state.", "The crystal lies 17 meV per atom above another structure of this formula, one from our own calculations in space group R3m."]}, "run_times": {"this_property": ["r²SCAN+rVV10 single point with independent-particle optics (6 atoms, 784 k-points, 37 empty bands, k·p interpolation between the k-points): 21 min on 4 vCPUs (AMD EPYC)."]}}